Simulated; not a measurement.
{"material": "I-4 Ti₃Ge(110) on P6₃/mmc Ti(0001)", "family": "joints between two conductors", "design": {"substrate": "Ti", "film": "Ti3Ge", "fit": 1}, "method": "One abrupt interface between two stoichiometric slabs in vacuum, at 0 K, with the film strained to the substrate. Indices are on the axes of each space group's standard setting. Each crystal was relaxed beforehand in r²SCAN+rVV10 in VASP. The learned potential PET-MAD ranked its faces and endings, and with D3 chose the arrangement, and but for magnetic metals and some other magnets set the film's thinning and inner displacements and each slab's far face, which DFT holds as they are. r²SCAN+rVV10 in our DFT code (PAW, 480 eV, dipole correction) relaxed up to 6 Å on each side of the interface, and the same atoms of each slab alone, for up to three pairs of endings. The values are those of the pair with the highest work of separation less the cost of its two cuts, which is the potential's less what the bare slabs gain in DFT.", "check_against_measurements": {"summary": "The works were compared with published values for 30 pairs. The 6 pairs of solid elements, whose values rest on estimated surface energies, were 0.27 J/m² off (root mean square), but the 24 of a metal on a carbide, nitride or boride, mostly measured as liquid drops and then raised by 28% (the median by which the solid metals' calculated surface energies exceed their liquids' measured surface tensions), were 1.3 J/m² too high on average, and their differences hardly beat predicting none (1.15 against 1.26 J/m²). The work functions of 41 faces, nearly all of elements, were 0.31 eV off, and 0.11 eV too low on average. Works between other compounds, and the distance, are unchecked. About a fifth of the library was added after this comparison: most of its magnets, ordered alloys and semimetals, every crystal of over 24 atoms, and those with Pr, Nd or a noble gas.", "properties": {"work of separation": {"bar": "missed, with an error in a change of 1.18 J/m², against a bar of 0.45 and 1.44 for predicting no change", "least_change_taken_as_resolved": "1.45 J/m²"}, "contact potential": {"bar": "missed, with an error in a change of 0.41 eV, against a bar of 0.30 and 0.82 for predicting no change", "least_change_taken_as_resolved": "0.45 eV"}}}, "warnings": ["Nothing tests how far the two crystals would react in time, or whether this interface could be grown. Other faces, endings or oxygen contents can give very different values."], "substrate": {"formula": "Ti", "space_group": "P6_3/mmc", "lattice_lengths_A": [2.93, 2.93, 4.638], "face": "(0001)", "cells_in_the_ending": 1, "outer_planes_before_relaxing": "Ti, Ti at 2.3 Å", "bare_work_function_eV": 4.69}, "film": {"formula": "Ti3Ge", "space_group": "I-4", "lattice_lengths_A": [10.184, 10.184, 5.129], "face": "(110)", "cells_in_the_ending": 1, "outer_planes_before_relaxing": "Ti₂, TiGe at 0.5 Å, Ge at 1.1 Å, Ti at 1.5 Å", "on_the_relaxed_bare_face": "each element's outermost atom lies at a depth of 0.0 Å for Ti and 0.1 Å for Ge", "note": "The lattice lengths are the unstrained crystal's, and the bare levels the strained film's.", "bare_work_function_eV": 3.76}, "fit": "1 cell of Ti₃Ge(110) on 5 of Ti(0001), with [001] along [1-100], in 37.2 Å² and 57 atoms; the film is strained by +1.7% and −1.1% in the plane and −0.1% along its normal", "values": {"work_of_separation_J_per_m2": 3.77, "shortest_distance_across_A": 2.65, "contact_potential_eV": -0.92}, "standard_errors": {}, "definitions": {"work_of_separation_J_per_m2": "The energy to part the interface into two relaxed slabs, with the film still strained.", "shortest_distance_across_A": "The shortest distance between an atom of the substrate and one of the film.", "contact_potential_eV": "The film's work function less the substrate's, on the bare faces that join."}, "search": ["the learned potential PET-MAD, with D3's dispersion, relaxed 32 placings, and has a work of separation of 4.29 J/m² for this one", "Ti ends, before relaxing and in one cell of its face, in Ti, Ti at 2.3 Å", "Ti₃Ge ends, before relaxing and in one cell of its face, in Ti₂, TiGe at 0.5 Å, Ge at 1.1 Å, Ti at 1.5 Å"], "other_endings": [], "bonding": "shortest distance across 2.65 Å (Ti–Ti, the film's atom first); contacts within 1.17 times their covalent radii and 0.7 Å of both atoms' shortest: Ti–Ti 26.9 per nm² at 2.65–3.25 Å, Ge–Ti 16.1 per nm² at 2.73–2.97 Å", "structure": {"cell_A": [[0.0, 5.075, 0.0], [-7.325, -2.537, 0.0], [0.0, 0.0, 38.4]], "symbols": "Ti Ti Ti Ti Ti Ti Ti Ti Ti Ti Ti Ti Ti Ti Ti Ti Ti Ti Ti Ti Ti Ti Ti Ti Ti Ti Ti Ge Ti Ge Ti Ti Ti Ti Ti Ti Ge Ti Ge Ti Ti Ti Ti Ge Ti Ge Ti Ti Ti Ti Ti Ti Ge Ti Ge Ti Ti", "substrate_atoms": 25, "positions_from_the_learned_potential_A": [[-4.4, 0.85, 7.41], [-5.86, 1.69, 9.58], [-4.39, 0.85, 11.94], [-5.84, 1.76, 14.25], [-4.36, 0.84, 16.55], [-1.47, 0.85, 7.41], [-2.93, 1.69, 9.58], [-1.46, 0.85, 11.94], [-2.93, 1.69, 14.21], [-1.43, 0.8, 16.35], [-2.94, 3.38, 7.41], [-4.39, -0.85, 9.58], [-2.93, 3.38, 11.94], [-4.43, -0.85, 14.35], [-2.92, 3.38, 16.58], [-5.87, -1.69, 7.41], [-7.32, -0.85, 9.58], [-5.86, -1.69, 11.94], [-7.26, -0.89, 14.26], [-5.88, -1.66, 17.02], [-0.01, 3.38, 7.41], [-1.46, 4.23, 9.58], [-0.0, 3.38, 11.94], [-1.51, 4.17, 14.17], [-7.32, 0.86, 16.37], [-6.54, -1.69, 30.99], [-3.9, -0.39, 30.98], [-4.34, 2.13, 30.91], [-1.76, 2.22, 30.55], [-1.39, -0.3, 30.31], [-6.42, 0.7, 29.72], [-3.35, 0.91, 28.64], [-4.9, -1.41, 28.57], [-0.34, 1.11, 28.24], [-1.88, 3.44, 28.12], [-6.1, 0.75, 27.0], [-3.88, 2.33, 26.55], [-3.46, -0.23, 26.02], [-0.8, 4.6, 26.02], [-1.38, 2.1, 25.62], [-6.04, -1.58, 25.5], [-6.53, 0.95, 24.07], [-3.85, 2.1, 23.95], [-4.42, -0.45, 23.55], [-1.78, -0.27, 23.55], [-1.38, 2.31, 23.04], [-6.46, -1.78, 22.6], [-3.35, 3.47, 21.37], [-4.86, 1.02, 21.34], [-0.34, 3.62, 21.08], [-1.81, 0.95, 20.94], [-6.15, -1.74, 20.03], [-4.05, -0.5, 18.97], [-3.4, 2.06, 18.95], [-0.75, 2.05, 18.63], [-1.44, -0.49, 18.7], [-6.05, 1.11, 18.68]], "relaxed_positions_A": [[-4.4, 0.85, 7.41], [-5.86, 1.69, 9.58], [-4.39, 0.85, 11.94], [-5.83, 1.78, 14.23], [-4.37, 0.86, 16.51], [-1.47, 0.85, 7.41], [-2.93, 1.69, 9.58], [-1.46, 0.85, 11.94], [-2.91, 1.69, 14.21], [-1.42, 0.79, 16.36], [-2.94, 3.38, 7.41], [-4.39, -0.85, 9.58], [-2.93, 3.38, 11.94], [-4.43, -0.84, 14.33], [-2.94, 3.4, 16.54], [-5.87, -1.69, 7.41], [-7.32, -0.85, 9.58], [-5.86, -1.69, 11.94], [-7.26, -0.89, 14.26], [-5.9, -1.61, 16.97], [-0.01, 3.38, 7.41], [-1.46, 4.23, 9.58], [0.0, 3.38, 11.94], [-1.51, 4.19, 14.16], [-7.35, 0.84, 16.34], [-6.57, -1.71, 31.0], [-3.93, -0.4, 30.99], [-4.37, 2.11, 30.92], [-1.78, 2.2, 30.57], [-1.42, -0.32, 30.33], [-6.44, 0.69, 29.74], [-3.38, 0.9, 28.65], [-4.93, -1.42, 28.59], [-0.37, 1.09, 28.25], [-1.91, 3.42, 28.14], [-6.12, 0.74, 27.01], [-3.91, 2.32, 26.57], [-3.48, -0.25, 26.04], [-0.83, 4.59, 26.03], [-1.4, 2.09, 25.64], [-6.06, -1.6, 25.52], [-6.55, 0.94, 24.08], [-3.88, 2.08, 23.96], [-4.45, -0.47, 23.57], [-1.8, -0.28, 23.56], [-1.42, 2.3, 23.06], [-6.5, -1.78, 22.61], [-3.38, 3.43, 21.37], [-4.88, 0.99, 21.35], [-0.36, 3.6, 21.09], [-1.85, 0.93, 20.97], [-6.14, -1.78, 20.05], [-4.09, -0.46, 18.98], [-3.38, 2.11, 18.92], [-0.74, 2.07, 18.67], [-1.49, -0.47, 18.7], [-6.08, 1.17, 18.65]], "largest_force_eV_per_A": 0.031}, "run_times": ["structure search with the learned potential PET-MAD and D3 (57 atoms): 140 s on 16 vCPUs (AMD EPYC).", "r²SCAN+rVV10 relaxation of a slab in our DFT code, 3 runs (25 to 57 atoms): 68 to 231 s each on 16 vCPUs (Intel Xeon).", "r²SCAN+rVV10 single point of a slab in our DFT code, 3 runs (25 to 57 atoms): 44 to 186 s each on 16 vCPUs (Intel Xeon)."]}